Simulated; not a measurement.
{"formula": "Zr5W", "space_group": "Cm", "property": "optical response and colour of a metal", "method": {"name": "r²SCAN", "program": "dft", "known_error": "In our tests on 21 metals, its reflectance near 633 nm missed the measured one by 4 percentage points in the median, but by 19 to 28 in copper, TiN and AuAl₂, and in an earlier test by 38 in VN."}, "notes": ["The spectrum is that of independent particles, without local fields or spin–orbit coupling. The free electrons' damping isn't calculated, but taken as 0.1 eV. The transitions between bands are smeared by 0.1 eV, and their lifetimes, which would smooth peaks and dips, are left out.", "A reflectance is a flat surface's at normal incidence, and the colour is that of its mirror reflection in daylight. They and ε are means over polarisations. The film is free-standing and has that mean ε, and the sunlight is AM1.5G. The sphere is far smaller than the wavelength, and a value for a range is a mean over photon energy.", "The lowest plasmon is taken as the first energy at which ε₁ rises through zero with an ε₂ under 2, or under 5 if that zero is sharp. The strongest peak of energy loss can lie far higher. Over 8 eV ε₁ often grazes zero, so the plasmon can be many eV wide, and another zero could have counted. Its energy hasn't been tested against measurement."], "structure": {"cell": {"a": 11.155, "b": 3.433, "c": 7.306, "beta": 110.01}, "sites": [["Zr", "2a", 0, 0, 0], ["Zr", "2a", 0.0107, 0, 0.4389], ["Zr", "2a", 0.3062, 0, 0.1513], ["Zr", "2a", 0.324, 0, 0.6129], ["Zr", "2a", 0.6458, 0, 0.7929], ["W", "2a", 0.6676, 0, 0.308]], "relaxed_in": "r²SCAN", "starting_structure": "a calculated one from the Alexandria database"}, "values": {"unscreened_plasma_energy_of_free_electrons_eV": 3.68, "least_unscreened_plasma_energy_over_polarisations_eV": 3.09, "polarisation_of_plasmon_and_onset": "in the direction in which the crystal conducts best", "lowest_plasmon_eV": 17.09, "interband_onset_eV": null, "reflectance_percent": {"450 nm": 51, "550 nm": 54, "633 nm": 56, "650 nm": 57}, "permittivity_at_633_nm": {"ε1": -2.9, "ε2": 19}, "interband_ε2": {"0.5 eV": 119, "0.75 eV": 68, "1 eV": 41, "1.25 eV": 31, "1.5 eV": 25, "2 eV": 19, "3 eV": 16, "5 eV": 11}, "plasmonic_quality_−ε1/ε2_at_633_nm": 0.15, "colour_CIELAB": {"L*": 78, "a*": 1, "b*": 3, "C*": 3}, "sunlight_absorbed_by_an_opaque_piece_percent": 38, "daylight_through_a_10_nm_film_percent": 24, "width_of_hyperbolic_range_eV": 0.0, "absorption_of_a_small_sphere_in_water_um2_per_um3": {"400 to 700 nm": 15, "700 to 1350 nm": 4.8}, "mean_interband_ε2_from_800_to_2500_nm": 51}, "ground_state": {"method": "r²SCAN", "program": "dft", "energy_above_hull_meV_per_atom": 132, "magnetic_order": "none"}, "notes_on_the_results": {"notes": ["The free electrons' plasma energy is 3.68 eV (4.4 along b, 3.4 along c and 3.1 perpendicular to the bc plane). The plasmon is given for light polarised in the direction in which the crystal conducts best. That polarisation's ε₁ first rises through zero at 2.56 eV, but with an ε₂ of 17 that is too damped to count as a plasmon. The lowest zero that is sharp, or has little loss, is the plasmon at 17.09 eV.", "For light polarised in the direction in which the crystal conducts best, the ε₂ of the transitions between bands is already over 1 at 0.3 eV, the lowest energy that is looked at, so no onset is given. A clear window, in which it stays under 1 just above the plasmon, is looked for only where the plasmon lies under 5 eV.", "At 633 nm, depending on the polarisation, the reflectance runs from 54 to 59%, a contrast of 5 points.", "The absorption of a small sphere of it in water has no strong, clear peak between 0.5 and 5 eV, but rises to 50 μm² per μm³ by 5 eV. The sphere's plasmon needs ε₁ near −3.5 and a small ε₂.", "From 2.40 eV to 3.77 eV, ε₁ is negative for one polarisation and positive for another. But to count as hyperbolic it has to be larger in size than ε₂ in both, and no such range is 0.05 eV wide. Within that stretch it comes nearest at 2.52 eV, where ε is −1.5 + 17i nearly perpendicular to the bc plane and 1.1 + 17i at 8° from c."]}, "run_times": {"this_property": ["r²SCAN single point with independent-particle optics (6 atoms, 480 k-points, 240-point k-mesh for the optics, 107 bands, k·p interpolation between the k-points): 2.1 min on 4 vCPUs (Intel Xeon)."]}}